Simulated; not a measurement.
{"series": "SiH3Cl* → SiH3* + Cl* on CoSi₂(111)", "what_changes": "the layer that covers the face", "about": "These values are gathered from the members' own records, and the series may have further members that aren't given here. A pair of members is compared in the methods that have both. The methods disagree on it if two put it in opposite orders, each by more than any stated margin, and it's otherwise too close to tell if one is within that margin. Signs are counted likewise. A percentage is null where the mean size is within the margin. Agreement between methods doesn't show that they're right.", "quantities": [{"quantity": "the top above the free molecule, in eV", "methods_and_checks": ["Plane-wave PAW DFT. rev-vdW-DF2 made the structures and vibrations, from starts that learned potentials proposed, and r²SCAN+rVV10, optB88-vdW and RPBE are single points on those structures. optB88-vdW is close kin to rev-vdW-DF2, so their agreement shows little. RPBE has no dispersion, so it binds large fragments too weakly, to the slab and to each other. A star marks what is adsorbed. Energies are electronic, with no zero-point energy unless they say so. PET-MAD ran with D3 dispersion. A covered cell keeps its whole layer, and no barrier to getting through that is counted. Against 15 barriers of small molecules on Ru, Rh, Ir and NiAl, derived from measurements (three are those of functionals that match molecular beams, one of them RPBE), the mean absolute error was 0.41 eV (46% of the mean size) in rev-vdW-DF2, 0.50 (55%) in r²SCAN+rVV10, 0.35 (39%) in optB88-vdW and 0.16 (18%) in RPBE. On average rev-vdW-DF2 put the 7 from the gas 0.56 eV (77%) too low, the 5 splittings on the surface 0.29 eV (31%) too low and the 3 recombinations 0.28 eV (22%) too high. In rev-vdW-DF2, 29 differences between them of over 0.2 eV (0.87 on average) were 58% off, and 86% had the right sign. So rev-vdW-DF2 missed our pass mark (0.2 eV and 25%, with differences under 50% off and 85% right in sign). RPBE met it. Trends between faces are barely tested. No measured case had a halogen, a precursor or a large ligand, or was on Mo or a silicide. That check is of clean faces. Among spectators only two values were checked, water's binding among O on Ru and CO's barrier to burning among O on Rh (with 0.44 of a layer, against the measured 0.5), and the mean absolute error was 0.18 eV (20% of the mean size) in rev-vdW-DF2, 0.33 (37%) in r²SCAN+rVV10, 0.18 (21%) in optB88-vdW and 0.27 (30%) in RPBE. These are too few for a pass."], "members": [{"member": "none", "rev-vdW-DF2": 0.46, "r²SCAN+rVV10": 0.5, "optB88-vdW": 0.47, "RPBE": 1.14}, {"member": "iPr-dad*, 1 in the cell, or 0.7 a nm² (iPr-dad is 1,4-diisopropyl-1,4-diazabutadiene, C8H16N2)", "r²SCAN+rVV10": 0.49, "RPBE": 1.21}, {"member": "iPr-amd*, 2 in the cell, or 1.3 a nm² (iPr-amd is N,N'-diisopropylacetamidinate, C8H17N2)", "rev-vdW-DF2": 0.46, "r²SCAN+rVV10": 0.4, "optB88-vdW": 0.43, "RPBE": 1.86}, {"member": "PF3*, 2 in the cell, or 1.8 a nm²", "rev-vdW-DF2": 0.37, "optB88-vdW": 0.36, "RPBE": 1.1}, {"member": "Me-amd*, 4 in the cell, or 2.7 a nm² (Me-amd is N,N'-dimethylacetamidinate, C4H9N2)", "note": "The saddle's mode hardly changes the reacting Si–Cl distance, so it's mainly another motion, such as a turn, a slide or an approach to the slab. Its own record lists doubts. ", "rev-vdW-DF2": 0.23, "r²SCAN+rVV10": 0.22, "optB88-vdW": 0.11, "RPBE": 1.7}, {"member": "(EtCp)*, 5 in the cell, or 3.4 a nm² (EtCp is ethylcyclopentadienyl, C7H9)", "note": "On the lowest proposed path DFT found no saddle, and its products relaxed straight back to the reactants. The path may rise further, so the barrier is a lower bound for it. Its own record lists doubts. ", "rev-vdW-DF2": 1.84, "r²SCAN+rVV10": 1.87, "optB88-vdW": 1.73, "RPBE": 2.96}, {"member": "acac*, 5 in the cell, or 3.4 a nm² (acac is acetylacetonate, C5H7O2)", "note": "On the lowest proposed path DFT couldn't converge this step's saddle, so the barrier is only an estimate, which may be too high or too low. Its own record lists doubts. ", "r²SCAN+rVV10": 0.5, "optB88-vdW": 0.3, "RPBE": 1.68}, {"member": "CO*, 4 in the cell, or 3.6 a nm²", "r²SCAN+rVV10": 0.43, "optB88-vdW": 0.39, "RPBE": 1.29}, {"member": "Co*, 6 in the cell, or 5.4 a nm²", "note": "Its own record lists doubts.", "rev-vdW-DF2": -1.77, "r²SCAN+rVV10": -1.98, "optB88-vdW": -1.65, "RPBE": -0.9}, {"member": "Cl*, 11 in the cell, or 9.9 a nm²", "note": "The Si–Cl distance is already 3.00 Å in the minimum before this saddle, which is past what counts as a bond. Its own record lists doubts. ", "r²SCAN+rVV10": 3.05, "optB88-vdW": 3.67, "RPBE": 5.32}, {"member": "Si*, 18 in the cell, or 16.1 a nm²", "rev-vdW-DF2": 0.54, "r²SCAN+rVV10": 0.52, "optB88-vdW": 0.52, "RPBE": 1.15}]}]}